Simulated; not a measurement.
{"formula": "YFe2GeC", "space_group": "Cmcm", "property": "relaxed structure and formation energy", "method": {"name": "r²SCAN", "program": "dft", "known_error": "On magnetic metals in our tests, it missed measured formation enthalpies by 0.08 eV per atom and volumes by 2% on average. Its competing phases and elements may have used any of our builds. Put on one zero, their energies agreed within 0.13 meV per atom in nine of ten, but about one magnetic run in fifty ended in another state."}, "notes": ["A learned potential took the relaxation's first steps, and DFT finished it. No distortion of lower symmetry was looked for, except any that an order of spins or orbitals brings, so the crystal may be unstable against one.", "The hull is built from a list of measured and predicted phases of these elements, in the same method. Most of those were relaxed by a learned potential and then loosely by DFT, which in a few left the potential's cell as it was.", "In our tests the cohesive energies of 22 transition metals missed by 0.4 eV per atom on average, and a compound carries its elements' errors in proportion.", "The states at the Fermi level are averaged over about 0.1 eV.", "Our list of phases has no other structure of this formula, so none was compared.", "r²SCAN puts the magnetic metals Cr, Fe and Co too low in energy beside many of their compounds, so one that has been made can seem unstable, most of all where that element is among its competing phases. In our tests, the formation energies of CoSb, Co₂P, Zr₂Co, HfCo₂, FeGe, FeSi and Cr₃Si lay about 0.1 to 0.2 eV per atom above measured ones, but those of Pt's alloys with Cr or Fe (CrPt₃, FePt, FePt₃ and Fe₃Pt) lay about as far below.", "r²SCAN can give a metal moments that are too large, or that the real one lacks, and can choose the wrong order."], "values": {"formation_energy_eV_per_atom": -0.376, "energy_above_hull_meV_per_atom": 33, "cohesive_energy_eV_per_atom": 5.36, "band_gap_eV": 0.0, "states_at_fermi_level_per_eV_per_atom": 0.26, "unenhanced_sommerfeld_coefficient_mJ_per_K2_per_mol_of_atoms": 0.62, "density_g_per_cm3": 6.67, "volume_Å3_per_atom": 14.19, "magnetic_order": "antiferromagnetic", "kind_of_order_is_decided_in_this_method": true, "net_moment_μB_per_formula_unit": 0.0, "dimensions_of_bonding": 3, "is_polar": false, "nearest_neighbours_Å": {"Fe–C": 1.82, "Fe–Ge": 2.43, "Y–C": 2.59}, "neighbours": {"Y": "4 C at 2.59 Å, 3 Ge (1 at 2.98 and 2 at 3.05 Å), 10 Fe (4 at 3.14, 4 at 3.19 and 2 at 3.53 Å) and 4 Y (2 at 3.63 and 2 at 3.70 Å)", "Fe": "1 C at 1.82 Å, 3 Ge (2 at 2.43 and 1 at 2.44 Å), 3 Fe (2 at 2.71 and 1 at 2.85 Å) and 4 Y (2 at 3.14 and 2 at 3.19 Å)", "Ge": "6 Fe (4 at 2.43 and 2 at 2.44 Å) and 3 Y (1 at 2.98 and 2 at 3.05 Å)", "C": "2 Fe at 1.82 Å (180° apart) and 4 Y at 2.59 Å [CFe₂Y₄ octahedron]"}, "shortest_distances_of_other_pairs_Å": {"Ge–Ge": 3.63}, "lowest_mixture_of_other_formulas": [{"formula": "Y2Fe2Ge2C", "space_group": "C2/m", "share_of_atoms": 0.7, "formation_energy_eV_per_atom": -0.584, "structure_is_from": "OQMD"}, {"formula": "Fe", "share_of_atoms": 0.2}, {"formula": "C", "share_of_atoms": 0.1}], "energy_above_that_mixture_meV_per_atom": 33}, "structure": {"cell": {"a": 3.629, "b": 10.86, "c": 7.202}, "sites": [["Y", "4c", 0, 0.4609, 0.25], ["Fe", "8f", 0, 0.1637, 0.0523], ["Ge", "4c", 0, 0.7349, 0.25], ["C", "4a", 0, 0, 0]], "relaxed_in": "r²SCAN", "before_relaxation": {"source": "a calculated one from the Alexandria database", "space_group": "Cmcm", "cell": {"a": 3.808, "b": 10.534, "c": 6.886}, "sites": [["Y", "4c", 0, 0.451, 0.25], ["Fe", "8f", 0, 0.163, 0.0618], ["Ge", "4c", 0, 0.7308, 0.25], ["C", "4a", 0, 0, 0]]}}, "notes_on_the_results": {"notes": ["Through its 4 C, Y shares edges with 4 Y, and corners with 4 Y (Y–C–Y 180°). That count leaves out Fe and Ge.", "The formation energy is relative to hcp Y (ferromagnetic in r²SCAN, unlike the real metal; the moments lower that metal by about 40 meV per Y atom), ferromagnetic bcc Fe, diamond Ge and graphite.", "It has no gap, as the valence and conduction bands overlap, by at least 0.24 eV."]}, "run_times": {"relaxation_and_ground_state": ["The learned potential PET-OMat, first guess at the structure, which DFT may not use (10 atoms): 10 s on 4 vCPUs (AMD EPYC).", "r²SCAN single point, 12 runs (10 atoms): from 13 s (72 k-points, spin-polarised) to 34 s (324 k-points, spin-polarised, light settings) on 4 vCPUs (AMD EPYC), summing to 4.7 min.", "r²SCAN single point, 21 runs (spin-polarised): from 9 s (10 atoms, 400 k-points, light settings) to 45 s (20 atoms, 300 k-points) on 16 vCPUs (AMD EPYC), summing to 6.5 min.", "r²SCAN relaxation, 5 runs (spin-polarised): from 19 s (10 atoms, 300 k-points, 7 steps) to 30 s (10 atoms, 240 k-points, 10 steps) on 16 vCPUs (AMD EPYC), summing to 2.0 min.", "r²SCAN single point with band energies, 3 runs (20 atoms, 300 k-points, spin-polarised): from 31 s (bands at 64 k-points) to 47 s (bands at 167 k-points) on 16 vCPUs (AMD EPYC), summing to 1.9 min.", "Together these used 3.1 vCPU-hours."]}}